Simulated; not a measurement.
{"formula": "BiPaTe4", "space_group": "P2/m", "property": "refractive index and optical absorption", "method": {"name": "r²SCAN+rVV10 by independent particles, moved to HSE06's gap, without excitons, local fields, phonons or spin–orbit coupling", "program": "dft", "known_error": "In our tests on 54 crystals with direct gaps over 1.2 eV, it missed the refractive index measured below the gap by 3% on average, while Abbe numbers were about a quarter too high, and absorption near the edge was often only half the measured."}, "notes": ["The onsets share the error of HSE06's gap. In our three tests on gaps that end in an empty f level, HSE06 without spin–orbit coupling lay 0 to 1.1 eV above the measured optical gap.", "Coordinates of k are in the reciprocal axes of the conventional cell.", "The remaining notes are on the crystal's structure and ground state.", "Few compounds of Pa have been made, so a missing competing phase is likelier than usual.", "Without spin–orbit coupling, the gap in r²SCAN+rVV10 of a compound of Pb, Bi or Po can be far wider than the real one, as it is in PbTe and Bi₂Te₃.", "With spin–orbit coupling a gap in r²SCAN+rVV10 is usually too narrow, so it needn't be nearer the real one than the gap without."], "caution": "Some of these results are doubtful; see the notes after them.", "structure": {"cell": {"a": 7.529, "b": 4.387, "c": 7.292, "beta": 110.31}, "sites": [["Bi", "1a", 0, 0, 0], ["Pa", "1e", 0.5, 0.5, 0], ["Te", "2m", 0.2602, 0, 0.7439], ["Te", "2n", 0.2686, 0.5, 0.2578]], "relaxed_in": "r²SCAN+rVV10", "starting_structure": "a calculated one from the Alexandria database"}, "values": {"refractive_index_at_long_wavelengths": 3.41, "electronic_permittivity": 11.6, "refractive_index_at_589_nm": 4.33, "refractive_index_at_589_nm_by_polarisation": {"at 9° from c": 3.61, "nearly perpendicular to the bc plane": 4.66, "along b": 4.7}, "birefringence_at_long_wavelengths": 0.671, "birefringence_at_589_nm": 1.094, "abbe_number": null, "onset_of_direct_absorption_at_1_per_μm_eV": 1.63, "onset_above_band_gap_eV": 0.23, "onset_of_direct_absorption_at_10_per_μm_eV": 1.83, "direct_absorption_at_589_nm_per_μm": 27, "efficiency_of_an_ideal_solar_cell_0.5_μm_thick_by_direct_absorption_percent": 25.0}, "ground_state": {"method": "r²SCAN+rVV10", "program": "dft", "energy_above_hull_meV_per_atom": 46, "magnetic_order": "none"}, "notes_on_the_results": {"notes": ["Every transition is moved up by 0.55 eV, which makes the least direct gap 1.59 eV, as in HSE06. The band gap in HSE06 is 1.41 eV, and without phonons nothing is absorbed between the two.", "The transition across r²SCAN+rVV10's least direct gap, at the zone-boundary point k = (0, 0.5, 0), is forbidden or nearly so: its Kane energy 2|p|²/m is under 0.01 eV. The first transition at that point whose mean Kane energy is 1 eV or more lies 1.23 eV higher.", "Some polarisation reaches 1 per μm at 1.62 eV, and at 1.73 eV all of them do, a spread of 0.11 eV. The first polarisation lies at 12° from a and the last nearly perpendicular to the ab plane, 81° apart.", "Up to 9 eV, the mean ε₂, smoothed by 0.1 eV, has peaks of 11 at 2.3 eV and 19 at 3.3 eV.", "Light of 589 nm lies above the direct gap, so the index there is the real part of a complex one, which we haven't tested and which can change fast with the wavelength. The mean index doesn't rise from 656 nm to 486, where it is 4.53 and 3.65, so it has no Abbe number.", "Sunlight (AM1.5G) offers 32.6 mA/cm² above the band gap of 1.41 eV, of which a film 500 nm thick on a mirror, with no reflection at its front, absorbs 24.6 by direct transitions. With only the radiative loss of a perfect absorber with that gap, a film's efficiency would be 25.0%.", "Local fields would lower the index and the absorption most for light polarised perpendicular to its layers. In our tests on four layered semiconductors, that index less the one within the layers was 0.2 to 0.6 too high, so a large birefringence may be half the real one, and a small one many times too small or of the wrong sign. If p, d or f levels of Bi, Pa and Te form a band edge, spin–orbit coupling mixes them, which can brighten a weak or forbidden transition, though not one that parity forbids, and can shrink the spread between polarisations. r²SCAN+rVV10 misplaces the f levels of Pa, so the transitions from or to them are unreliable.", "Spin–orbit coupling, which is left out, narrows the least direct gap by 0.32 eV, and may move the onsets by as much. A solar cell's efficiency could be far from this one."]}, "run_times": {"this_property": ["HSE06 single point with band energies (6 atoms, 72 k-points, bands at 10 k-points): 95 s on 16 vCPUs (AMD EPYC).", "HSE06 single point (6 atoms, 72 k-points): 65 s on 16 vCPUs (AMD EPYC).", "r²SCAN+rVV10 single point with independent-particle optics (6 atoms, 144 k-points, 72-point k-mesh for the optics, 97 bands, k·p interpolation between the k-points): 87 s on 4 vCPUs (Intel Xeon).", "r²SCAN+rVV10 single point with independent-particle optics (6 atoms, 144 k-points, 1 k-point for the optics, 23 empty bands): 47 s on 4 vCPUs (Intel Xeon).", "Together these used 52 vCPU-minutes."]}}